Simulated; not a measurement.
{"formula": "Ni2GeSi", "space_group": "P2_1/m", "property": "dilute substitutional solute", "of": {"solute": "Ag"}, "method": {"name": "r²SCAN supercell, relaxed in a fixed cell and corrected for its strain", "program": "dft", "known_error": "In pure non-magnetic metals, plain r²SCAN missed 22 measured heats of solution by 0.13 eV on average and up to 0.5, 32 changes of volume by 0.6 Å³ and up to 3.8, with transition metals' the worst, and 18 bindings with a vacancy by 0.07 eV and up to 0.2, and all three heats at saturation were 0.3 to 0.7 eV too high; no compound was checked."}, "notes": ["One atom of Ag took the place of one of Ge or Si or Ni in a supercell of 64 atoms that repeats every 10.3 Å, and the atoms were relaxed in the fixed cell. Each of four unlike sites was calculated.", "No site between the atoms was calculated. Each relaxation kept its starting symmetry, so a lower form with less would have been missed. Zero-point motion and the entropy of vibrations are left out.", "An element's sites are numbered in the order in which the structure lists them."], "structure": {"cell": {"a": 5.214, "b": 3.381, "c": 5.72, "beta": 90.08}, "sites": [["Ni", "2e", 0.001, 0.25, 0.2977], ["Ni", "2e", 0.5109, 0.25, 0.1806], ["Ge", "2e", 0.6874, 0.25, 0.588], ["Si", "2e", 0.1834, 0.25, 0.9211]], "relaxed_in": "r²SCAN", "starting_structure": "an ordered model of a disordered alloy, made by putting other elements into a structure from the Materials Project or the Crystallography Open Database and relaxing it with the learned potential PET-OMat"}, "values": {"replaces": "Ge", "heat_of_solution_from_its_element_eV": 1.18, "chemical_potential_of_the_replaced_atom_for_that_heat_from_its_element_eV": 0.0, "heat_of_solution_at_saturation_eV": 1.18, "change_of_volume_Å3_per_solute_atom": 3.0}, "ground_state": {"method": "r²SCAN", "program": "dft", "energy_above_hull_meV_per_atom": 33, "magnetic_order": "none"}, "notes_on_the_results": {"notes": ["Its heat of solution on Ge is 1.18 eV, counted from fcc Ag (space group Fm-3m). That is for the growth of the host that favours the solute most, with a chemical potential, counted from the element at 0 K, of 0.00 eV for Ge, in equilibrium with solid Ni₂Si from the Materials Project. It would be 1.32 eV on Si, 1.52 eV on Ni2 and 1.60 eV on Ni1, in the growth that favours each. So those differences aren't site preferences. In a growth in which the host is poorest in Ge, the Ag prefers the site of Ge to that of Ni2 by 0.35 eV. In a growth in which the host is poorest in Si, the Ag prefers the site of Ge to that of Si by 0.14 eV. In a growth in which the host is poorest in Ni, the Ag prefers the site of Ge to that of Ni2 by 0.35 eV. None of the compounds of Ag that were calculated would form first in that growth, so the heat at saturation is the same. The higher that is, the less dissolves. The host lies 33 meV per atom above its competing phases, which set the chemical potentials. Its own atoms' are on average that much higher, and one element's may be several times that, which would shift the heats.", "Relaxing moves the nearest atoms: 6 Ni by 0.07 to 0.20 Å outwards; 2 Ge by 0.09 Å inwards on average. By the cell's stress and the host's bulk modulus, each atom of Ag would swell the crystal by 3.0 Å³, or 24% of a mean atom's volume. The Ag has next to no moment."]}, "run_times": {"this_property": ["Choice of a supercell: 3 s on 16 vCPUs (Intel Xeon).", "r²SCAN single point, 11 runs: from 11 s (8 atoms, 1,440 k-points) to 5.5 min (64 atoms, 180 k-points) on 16 vCPUs (AMD EPYC), summing to 27 min.", "r²SCAN relaxation in a fixed cell, 8 runs (64 atoms, 3×3×3 k-mesh): from 59 s (4 steps) to 2.0 min (6 steps) on 16 vCPUs (AMD EPYC), summing to 11 min.", "Together these used 10 vCPU-hours.", "Its runs, timed or not, include those on the perfect crystal, but not any shared ones behind its elements' energies and its competing phases."]}}